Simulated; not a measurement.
{"formula": "Y2NiGe3", "space_group": "Pmm2", "property": "Bader charges", "method": {"name": "r²SCAN, with Bader's analysis of the density", "program": "our DFT code", "known_error": "In our tests on over 100 crystals, our DFT code's and VASP's mean charges of an element differed by 0.01 e in the median, and by about 0.3 e at most, in perchlorates, where our DFT code's match a calculation with all the electrons."}, "notes": ["Sites are numbered by element in the order of the structure's list, and are given only where an element's atoms differ by 0.05 e or more.", "A Bader charge is not an oxidation state: in a salt it's usually smaller, and in an alloy it also counts how the atoms share the space.", "Our own script averages the atoms' charges, and gives any maximum of the density on a bond between two like atoms of a non-metal or metalloid to those atoms.", "Electrons between the atoms, as in an electride, count as an atom's unless the density has a maximum there."], "structure": {"cell": {"a": 4.05, "b": 4.175, "c": 6.992}, "sites": [["Y", "1a", 0, 0, 0], ["Y", "1b", 0, 0.5, 0.4915], ["Ni", "1c", 0.5, 0, 0.313], ["Ge", "1c", 0.5, 0, 0.637], ["Ge", "1d", 0.5, 0.5, 0.1801], ["Ge", "1d", 0.5, 0.5, 0.8274]], "relaxed_in": "r²SCAN", "starting_structure": "a calculated one from the Materials Project"}, "values": {"mean_charges_e": {"Y": 1.7, "Ni": -0.77, "Ge": -0.88}, "charges_of_unlike_sites_e": {"Ge1": -0.82, "Ge2": -0.87, "Ge3": -0.94}, "mean_basin_volumes_Å3": {"Y": 15.9, "Ni": 17.9, "Ge": 22.8}}, "ground_state": {"method": "r²SCAN", "program": "our DFT code", "energy_above_hull_meV_per_atom": 43, "magnetic_order": "none"}, "notes_on_the_results": {"notes": ["The remaining notes are on the crystal's structure and ground state.", "Another structure of this formula, one built by analogy with a form of Ce₂NiGe₃, in space group P6/mmm, lies 39 meV per atom below the crystal."]}, "run_times": {"this_property": ["Our DFT code, r²SCAN single point with Bader charges (6 atoms, 720 k-points): 46 s on 4 vCPUs (Intel Xeon)."]}}